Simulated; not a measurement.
{"formula": "PNF2", "space_group": "Cmc2_1", "property": "lattice thermal conductivity", "of": {"temperature_K": 300}, "method": {"name": "the phonons' Boltzmann equation with three-phonon, four-phonon and isotope scattering, and wave-like tunnelling between branches, on forces from r²SCAN+rVV10", "program": "The DFT code, phono3py 4.13 and FourPhonon 1.3, with our own scripts for the force constants", "known_error": "In our tests near 300 K, some in PBEsol, crystals that were too anharmonic for this method or had imaginary modes came out at 0.3 to 4 times the measured value."}, "notes": ["The crystal is taken as perfectly ordered, and any mixing of its elements on one kind of site, as in a solid solution, would usually lower the conductivity, and greatly if their masses differ widely.", "Wavevectors q are in the reciprocal axes of the conventional cell.", "The remaining notes are on the crystal's structure and ground state.", "The gap of a halide in r²SCAN+rVV10 is typically 25 to 35% too narrow, by our tests."], "caution": "Some of these results are doubtful; see the notes after them.", "values": {"conductivity_W_per_m_K": null}, "structure": {"cell": {"a": 8.373, "b": 5.143, "c": 4.907}, "sites": [["P", "4a", 0, 0.144, 0], ["N", "4a", 0, 0.0999, 0.3135], ["F", "8b", 0.1399, 0.3279, 0.9304]], "relaxed_in": "r²SCAN+rVV10", "starting_structure": "a calculated one from the Materials Project"}, "ground_state": {"method": "r²SCAN+rVV10", "program": "dft", "energy_above_hull_meV_per_atom": 0, "magnetic_order": "none"}, "notes_on_the_results": {"notes": ["The conductivity isn't settled, since the calculation gives its phonons a mean width of 31.5% of their frequencies, counting none as over 100%, which is too wide for the method, whose limit is 8%. That width may be the method's error, since the crystal has stiff bonds, with phonons up to 1481 cm⁻¹, and where such bonds swing, as in a molecular ion, this method can overstate four-phonon scattering. Without four-phonon scattering, whose calculated rates are unsure once they are so high, the mean width would be 2.8%. The fitted force constants give no imaginary phonon.", "Much of the heat would pass by tunnelling between modes, which this method overestimates in a crystal of weakly bound layers, chains or molecules. The solution itself came to 2.04 W/(m K), as a mean over directions. That and the figures below may be far off, and count as no values. In our tests, crystals that were too anharmonic mostly came out at 0.4 to 0.9 times their measured conductivities, but CuI at 4 times. The force constants were fitted to the forces in 178 randomly displaced supercells, with Born charges found by perturbation theory with r²SCAN.", "By direction, the solution came to 0.83 W/(m K) along a, 0.82 along b and 4.47 along c. The lowest isn't settled, since much of it is tunnelling between modes, which this method overestimates across weakly bound layers or chains. The middle principal value, 0.83, may be too high, since 84% of it is tunnelling between modes, which this method overestimates across weakly bound chains or molecules.", "The heat capacity is 2.01 MJ/(m³ K). In displacements as large as classical thermal motion's, the cubic forces are 13% of the harmonic ones. The strongest bonds set that figure, which says little of a loosely held atom. Over all the modes, most of which carry little heat, the phonons' widths are on average 31.5% of their frequencies, and would be 2.8% without four-phonon scattering. Four-phonon collisions make 41% of the scattering of those that carry the heat.", "Half of the heat is carried by phonons below 409 cm⁻¹, and nine tenths below 655, in a spectrum that reaches 1481 and whose widest gap runs from 992 to 1303. Half is carried by free paths of over 2.1 nm, in modes that hold 10% of the heat capacity. Half is carried by phonons that are faster than 2.8 km/s, and half by those that live longer than 0.66 ps. These medians follow whichever modes still carry the heat, so more scattering can raise them.", "By frequency, in steps of 100 cm⁻¹ from zero, the shares of the heat are 12, 0, 23, 11, 28, 13, 5 and 5%, with 2% above 800. By branch, counted from the lowest at each wavevector, the first 6 carry 4, 3, 4, 1, 0 and 0%, and the other 18 together 88%.", "These are the 8 modes with the largest shares of the heat on this mesh of 1,386 wavevectors, each with its number of equivalent wavevectors, its frequency, speed and lifetime, and their joint share: branch 3 at q = (1/7, 0, 1/11), ×4, 34 cm⁻¹, 4.7 km/s, 2.1 ps, 0.7%; branch 3 at q = (0, 0, 1/11), ×2, 34 cm⁻¹, 4.9 km/s, 3.0 ps, 0.6%; branch 3 at q = (1/7, 1/9, 1/11), ×8, 40 cm⁻¹, 4.1 km/s, 1.1 ps, 0.5%; branch 7 at q = (1/7, 5/9, 3/11), ×8, 227 cm⁻¹, 3.2 km/s, 1.9 ps, 0.4%; branch 7 at q = (2/7, 5/9, 3/11), ×8, 227 cm⁻¹, 3.2 km/s, 1.9 ps, 0.4%; branch 3 at q = (0, 1/9, 0), ×2, 23 cm⁻¹, 3.1 km/s, 3.3 ps, 0.3%; branch 3 at q = (1/7, 1/9, 0), ×4, 25 cm⁻¹, 2.8 km/s, 2.7 ps, 0.3%; branch 7 at q = (2/7, 1/3, 3/11), ×8, 226 cm⁻¹, 3.2 km/s, 1.6 ps, 0.3%. The modes nearest Γ also stand for the longer waves that the mesh misses, so their shares, and those of the lowest frequencies, depend on the mesh. The four-phonon rates are sampled at random, so the lifetime and share of a mode that is scattered mostly that way can be far off.", "It would be 117% higher without four-phonon scattering, the same with one isotope of each element, and 8% lower by relaxation times, which treat every collision as resisting the flow. The rise without four-phonon scattering is more than those collisions' share suggests, partly since it rests on modes with little other scattering, which are sampled coarsely. Tunnelling between modes gives 33% of it, or 0.67 W/(m K), which is left out of the shares of the heat above. In grains of 100 nm, whose walls scatter every phonon, it is 2.01 W/(m K), or 99% as much. Of the heat in those grains, tunnelling aside, half is carried below 409 cm⁻¹ and nine tenths below 656, and the lowest three branches carry 11%. Tunnelling isn't calculated again for the mean values without four-phonon scattering, with one isotope of each element and in grains, but is held at 0.67 W/(m K).", "By the fitted force constants, the lowest optical mode at Γ is 54 cm⁻¹, with 88% of its kinetic energy on F; and the lowest mode of the waves that double the cell, at the zone-boundary point q = (1, 0, 0), is 25 cm⁻¹, moving the atoms mostly along c, with 45% of its kinetic energy on F, 38% on P and 17% on N. Under 40 cm⁻¹ the fit can be off by tens of cm⁻¹, and can hide a weak instability.", "At 300 K its phonons are strongly damped. Heat then also shifts their frequencies, which is left out, and can change the value by a third or more. The widths and the four-phonon share may be too high, and the conductivity too low, since the crystal has stiff bonds, with phonons up to 1481 cm⁻¹, and where such bonds swing, as in a molecular ion, this method can overstate four-phonon scattering.", "A separate calculation of its harmonic spectrum, by frozen waves, found no imaginary mode at its own wavevectors."]}, "run_times": {"this_property": ["Drawing of randomly displaced supercells: 2 s on 4 vCPUs (AMD EPYC).", "r²SCAN+rVV10 single point, 46 runs (40 atoms): from 5 s (9 k-points) to 10 s (12 k-points) on 16 vCPUs (AMD EPYC), summing to 5.8 min.", "r²SCAN+rVV10 single point, 136 runs: from 7 s (24 atoms, 9 k-points) to 18 s (40 atoms, 2×2×2 k-mesh) on 4 vCPUs (AMD EPYC), summing to 27 min.", "r²SCAN DFPT permittivity and Born charges with their ground state (8 atoms, 96 k-points, further k-points of its own for the field's response): 9 s on 4 vCPUs (AMD EPYC).", "phono3py and FourPhonon, phonon Boltzmann transport with three-phonon scattering and randomly sampled four-phonon processes, after a fit of force constants to given forces (8 atoms, 1,386 three-phonon q-points): 3.9 min on 16 vCPUs (AMD EPYC).", "Together these used 4.4 vCPU-hours."]}}